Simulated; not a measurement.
{"formula": "RbCoFeF6", "space_group": "P-1", "property": "magnetic ground state among collinear orders", "method": {"name": "r²SCAN+U (U = 2.3 eV on Co and 2.5 eV on Fe)", "program": "dft", "known_error": "On oxides and halides with a U in our tests, it told rightly whether a magnet has a net moment or is an antiferromagnet in 158 of 184, missed measured ordered moments by 0.3 μB on average, and gave an order to 10 of 11 that really have none. Its competing phases and elements may have used any of our builds. Put on one zero, their energies agreed within 0.13 meV per atom in nine of ten, but about one magnetic run in fifty ended in another state."}, "notes": ["The moments are spins alone, and a site's is that within a sphere whose radius is about 0.4 of its atom's shortest bond.", "A label such as Co1 counts that element's sites, in the structure's order.", "The crystal's structure is within 0.1 Å of space group C2/m.", "In our tests on five chlorides and bromides, the gap in r²SCAN with a U was up to 1.5 eV too narrow. We have tested no fluoride, whose gap may be several eV too narrow.", "With a U, an order of the d orbitals can distort a crystal far more than it really does."], "caution": "Some of these results are doubtful; see the notes after them.", "values": {"magnetic_order": "ferrimagnetic", "kind_of_order_is_decided_in_this_method": true, "net_moment_μB_per_formula_unit": 0.0, "site_moments_μB": {"Co1": 2.62, "Co2": -2.62, "Fe2": 4.06, "Fe1": -4.06, "F5": 0.11, "F2": -0.11, "F6": 0.07, "F1": -0.07}, "list_of_orders": [{"order": "the ground state's order (spins opposed in all of the Co–Co pairs at 3.62 Å, half of the Co–Fe pairs at 3.68 Å, all of the Fe–Fe pairs at 3.71 Å and all at 6.37 Å)", "energy_meV_per_magnetic_atom": -36}, {"order": "spins opposed in all of the Co–Co pairs at 3.62 Å, half of the Co–Fe pairs at 3.68 Å, all of the Fe–Fe pairs at 3.71 Å and none at 6.37 Å", "energy_meV_per_magnetic_atom": -35}, {"order": "Co opposed to Fe (spins opposed in none of the Co–Co pairs at 3.62 Å, all of the Co–Fe pairs at 3.68 Å, none of the Fe–Fe pairs at 3.71 Å and none at 6.37 Å)", "energy_meV_per_magnetic_atom": -35}, {"order": "parallel spins", "energy_meV_per_magnetic_atom": 0}]}, "structure": {"cell": {"a": 7.242, "b": 7.356, "c": 7.365, "alpha": 90.67, "beta": 119.38, "gamma": 119.47}, "sites": [["Rb", "2i", 0.2406, 0.6385, 0.345], ["Co", "1a", 0, 0, 0], ["Co", "1d", 0.5, 0, 0], ["Fe", "1b", 0, 0, 0.5], ["Fe", "1e", 0.5, 0.5, 0], ["F", "2i", 0.1408, 0.0727, 0.3279], ["F", "2i", 0.2409, 0.9265, 0.6689], ["F", "2i", 0.2422, 0.9146, 0.0697], ["F", "2i", 0.25, 0.3109, 0.6894], ["F", "2i", 0.2599, 0.3316, 0.0744], ["F", "2i", 0.3587, 0.6714, 0.9266]], "relaxed_in": "r²SCAN+U (U = 2.3 eV on Co and 2.5 eV on Fe)", "starting_structure": "a calculated one from the Alexandria database"}, "ground_state": {"method": "r²SCAN+U", "program": "dft", "energy_above_hull_meV_per_atom": 12}, "notes_on_the_results": {"notes": ["By their coarse meshes of k-points, the list's energies can be several meV off.", "The crystal's relaxation began in space group Imma with 18 atoms in the primitive cell, and didn't keep that symmetry.", "Its opposed Co and Fe moments are equal, as in an antiferromagnet, and it counts as ferrimagnetic only because no symmetry relates their sites. Spins are opposed in all of the Co1–Co2 pairs at 3.62 Å and in all of the Co2–Fe2 pairs at 3.68 Å. The pairs that F bridges at over 140° are Fe–F–Fe at 3.70 Å (142°), all opposed.", "This is the lowest state found from 15 collinear starts. The list's distances and energies, per Co or Fe atom, are from rougher runs with fewer k-points, on the structure relaxed from parallel spins. With the two compared states relaxed and with the full k-points, this state lies 37 meV per Co or Fe atom below parallel spins. The list leaves out further states, from −35 up.", "The electrons with a U may settle in several states, and this is the lowest that a search found in this cell. The orbitals with a U have less symmetry than the starting structure, and the atoms were free to follow."]}}